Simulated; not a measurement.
{"formula": "Ca4Al6O12(SO4)", "space_group": "I-43m", "property": "effective masses", "method": {"name": "r²SCAN without spin–orbit coupling or phonons, as the bare bands' conductivity masses, averaged over each edge's carriers at 300 K", "program": "The DFT code and BoltzTraP2 26.3.1", "known_error": "We have no test on bands as narrow as its holes', whose masses depend strongly on the functional, and whose real carriers often hop as small polarons, while in our tests the electrons' masses of 12 semiconductors were 8% off HSE06's."}, "notes": ["The distance to the next band is the least at one k-point, among the states within 0.1 eV of the edge.", "The remaining notes are on the crystal's structure and ground state.", "The gap in r²SCAN is typically 20 to 30% too narrow, by our tests."], "structure": {"cell": {"a": 9.083}, "sites": [["Ca", "8c", 0.1873, 0.1873, 0.1873], ["Al", "12d", 0.25, 0.5, 0], ["S", "2a", 0, 0, 0], ["O", "8c", 0.4058, 0.4058, 0.4058], ["O", "24g", 0.1463, 0.1463, 0.4289]], "relaxed_in": "r²SCAN", "starting_structure": "a calculated one from the Materials Project"}, "values": {"electron_mass_mₑ": 0.49, "electron_density_of_states_mass_mₑ": 0.48, "effective_density_of_conduction_states_at_300_K_per_cm3": 8.4e+18, "conduction_bottom_at": "Γ", "distance_to_the_next_conduction_band_eV": 2.03, "hole_mass_mₑ": 12, "hole_density_of_states_mass_mₑ": 19, "effective_density_of_valence_states_at_300_K_per_cm3": 2.1e+21, "valence_top_at": "H", "distance_to_the_next_valence_band_eV": 0.0}, "ground_state": {"method": "r²SCAN", "program": "dft", "energy_above_hull_meV_per_atom": 37, "magnetic_order": "none"}, "notes_on_the_results": {"notes": ["Three bands meet at the valence top, to within 5 meV.", "The remaining notes are on the crystal's structure and ground state.", "Another structure of this formula, one from the Materials Project in space group Aem2, lies 28 meV per atom below the crystal."]}, "run_times": {"this_property": ["r²SCAN single point with band energies (27 atoms, 3×3×3 k-mesh, bands at 16 k-points): 25 s on 4 vCPUs (AMD EPYC).", "r²SCAN single point with band energies, 4 runs (27 atoms, 3×3×3 k-mesh): from 11 s (bands at 22 k-points) to 55 s (bands at 320 k-points) on 16 vCPUs (AMD EPYC), summing to 2.3 min.", "BoltzTraP2, band interpolation and Boltzmann transport (27 atoms, 10 bands, 93 irreducible k-points): 5 s on 4 vCPUs (AMD EPYC).", "Together these used 38 vCPU-minutes."]}}